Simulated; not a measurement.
{"series": "A molecule breaks one of a surface atom's bonds (the etchant: HCl; the proton's relay: none; the surface: Si₀.₅Ge₀.₅(100)-(2×1), with one Cl on each dimer atom; the site: 5; the atom's end groups: Cl₂; the atom's bonds to the solid: 2; the earlier steps: 1 × Cl₂; the kind of bond: one to the solid)", "what_changes": "the bond", "about": "These values are gathered from the members' own records, and the series may have further members that aren't given here. A pair of members is compared in the methods that have both. The methods disagree on it if two put it in opposite orders, each by more than any stated margin, and it's otherwise too close to tell if one is within that margin. Signs are counted likewise. A percentage is null where the mean size is within the margin. Agreement between methods doesn't show that they're right.", "quantities": [{"quantity": "the adsorption energy, in eV", "methods_and_checks": [{"for": ["to *Ge (a back bond)"], "about": "Plane-wave PAW DFT on slabs in VASP 6.6.1, with no zero-point terms. A learned potential proposed the structures, r²SCAN+rVV10 converged them, and any other method is a single point on those. Where 17 saddles from the same search were set against experiments, mostly for small molecules on silicon and metals, r²SCAN+rVV10's energy from the gas was off by 0.38 eV on average (70% of their mean size), and too low in 16. Against seven measured activation energies of eliminations from silanes, halodisilanes and germanes in the gas, r²SCAN+rVV10 with zero-point terms was off by 0.18 eV on average (8%), and missed our mark on the changes between like reactions (0.28 eV off, or about 100% of their mean size). On those molecules ωB97M-V (7%) and CCSD(T) (5%) met our marks. The highest step of one atom's removal didn't predict the measured activation energies of eight whole etches of Si and SiO₂, and missed our mark. Three of those, all by halogens or their atoms, had a stage for which no path to a stable product was found, and the other five were off by 0.8 eV on average (about 80%). These checks, and any counts of repeated searches, are from calculations in our DFT code, another code. The quickest 26 of 28 steps that were searched afresh in both codes had the same sort of outcome, though in one a search found only a part of the path. Their r²SCAN+rVV10 barriers and other energies differed by a mean 0.018 eV (under 2%), and by at most 0.05 eV but for two reaction energies (0.13 and 0.28 eV), whose searches probably found different products. The other 2 weren't compared. RPBE has no dispersion term, so can put a state that dispersion binds, as it does a large adsorbed molecule, far too high. The methods' agreement is therefore also counted without it. A value “on a cluster” is a hybrid's on the slab, corrected to the named method on a cluster that is cut from it, and so isn't independent of that hybrid's."}, {"for": ["to *Si (a back bond)"], "about": "Plane-wave PAW DFT on slabs in VASP 6.6.1, with no zero-point terms. A learned potential proposed the structures, r²SCAN+rVV10 converged them, and any other method is a single point on those. Where 17 saddles from the same search were set against experiments, mostly for small molecules on silicon and metals, r²SCAN+rVV10's energy from the gas was off by 0.38 eV on average (70% of their mean size), and too low in 16. Against seven measured activation energies of eliminations from silanes, halodisilanes and germanes in the gas, r²SCAN+rVV10 with zero-point terms was off by 0.18 eV on average (8%), and missed our mark on the changes between like reactions (0.28 eV off, or about 100% of their mean size). On those molecules ωB97M-V (7%) and CCSD(T) (5%) met our marks. The highest step of one atom's removal didn't predict the measured activation energies of eight whole etches of Si and SiO₂, and missed our mark. Three of those, all by halogens or their atoms, had a stage for which no path to a stable product was found, and the other five were off by 0.8 eV on average (about 80%). These checks, and any counts of repeated searches, are from calculations in our DFT code, another code. The quickest 26 of 28 steps that were searched afresh in both codes had the same sort of outcome, though in one a search found only a part of the path. Their r²SCAN+rVV10 barriers and other energies differed by a mean 0.018 eV (under 2%), and by at most 0.05 eV but for two reaction energies (0.13 and 0.28 eV), whose searches probably found different products. The other 2 weren't compared. RPBE has no dispersion term, so can put a state that dispersion binds, as it does a large adsorbed molecule, far too high. The methods' agreement is therefore also counted without it."}], "members": [{"member": "to *Ge (a back bond)", "note": "Its own record lists a doubt. Its layer is crowded, and the value includes that strain or its relief.", "r²SCAN+rVV10": -0.17, "HSE06-D3(BJ)": -0.17, "rev-vdW-DF2": -0.16, "RPBE": 0.07, "ωB97M-V on a cluster": -0.16}, {"member": "to *Si (a back bond)", "note": "Its own record lists a doubt. Its layer is crowded, and the value includes that strain or its relief.", "r²SCAN+rVV10": -0.18, "HSE06-D3(BJ)": -0.19, "rev-vdW-DF2": -0.18, "RPBE": 0.04}], "agreement": {"margin": 0.03, "all methods but RPBE and ωB97M-V on a cluster": {"on_each_member's_sign": {"agree": 2, "disagree": 0}, "on_each_pair's_order": {"agree": 0, "disagree": 0, "too_close_to_tell": 1}}, "all methods": {"on_each_member's_sign": {"agree": 0, "disagree": 2}, "on_each_pair's_order": {"agree": 0, "disagree": 0, "too_close_to_tell": 1}}, "HSE06-D3(BJ) against r²SCAN+rVV10": {"on_each_member's_sign": {"agree": 2, "disagree": 0}, "on_each_pair's_order": {"agree": 0, "disagree": 0, "too_close_to_tell": 1}, "mean_difference": -0.005, "mean_absolute_difference_as_percent_of_the_mean_size": 2.9, "mean_absolute_difference_in_changes_between_members_as_percent_of_their_mean_size": null}, "rev-vdW-DF2 against r²SCAN+rVV10": {"on_each_member's_sign": {"agree": 2, "disagree": 0}, "on_each_pair's_order": {"agree": 0, "disagree": 0, "too_close_to_tell": 1}, "mean_difference": 0.005, "mean_absolute_difference_as_percent_of_the_mean_size": 2.9, "mean_absolute_difference_in_changes_between_members_as_percent_of_their_mean_size": null}, "RPBE against r²SCAN+rVV10": {"on_each_member's_sign": {"agree": 0, "disagree": 2}, "on_each_pair's_order": {"agree": 0, "disagree": 0, "too_close_to_tell": 1}, "mean_difference": 0.23, "mean_absolute_difference_as_percent_of_the_mean_size": 131.4, "mean_absolute_difference_in_changes_between_members_as_percent_of_their_mean_size": null}}}, {"quantity": "the reaction energy, in eV", "methods_and_checks": [{"for": ["to *Ge (a back bond)"], "about": "Plane-wave PAW DFT on slabs in VASP 6.6.1, with no zero-point terms. A learned potential proposed the structures, r²SCAN+rVV10 converged them, and any other method is a single point on those. Where 17 saddles from the same search were set against experiments, mostly for small molecules on silicon and metals, r²SCAN+rVV10's energy from the gas was off by 0.38 eV on average (70% of their mean size), and too low in 16. Against seven measured activation energies of eliminations from silanes, halodisilanes and germanes in the gas, r²SCAN+rVV10 with zero-point terms was off by 0.18 eV on average (8%), and missed our mark on the changes between like reactions (0.28 eV off, or about 100% of their mean size). On those molecules ωB97M-V (7%) and CCSD(T) (5%) met our marks. The highest step of one atom's removal didn't predict the measured activation energies of eight whole etches of Si and SiO₂, and missed our mark. Three of those, all by halogens or their atoms, had a stage for which no path to a stable product was found, and the other five were off by 0.8 eV on average (about 80%). These checks, and any counts of repeated searches, are from calculations in our DFT code, another code. The quickest 26 of 28 steps that were searched afresh in both codes had the same sort of outcome, though in one a search found only a part of the path. Their r²SCAN+rVV10 barriers and other energies differed by a mean 0.018 eV (under 2%), and by at most 0.05 eV but for two reaction energies (0.13 and 0.28 eV), whose searches probably found different products. The other 2 weren't compared. RPBE has no dispersion term, so can put a state that dispersion binds, as it does a large adsorbed molecule, far too high. The methods' agreement is therefore also counted without it. A value “on a cluster” is a hybrid's on the slab, corrected to the named method on a cluster that is cut from it, and so isn't independent of that hybrid's."}, {"for": ["to *Si (a back bond)"], "about": "Plane-wave PAW DFT on slabs in VASP 6.6.1, with no zero-point terms. A learned potential proposed the structures, r²SCAN+rVV10 converged them, and any other method is a single point on those. Where 17 saddles from the same search were set against experiments, mostly for small molecules on silicon and metals, r²SCAN+rVV10's energy from the gas was off by 0.38 eV on average (70% of their mean size), and too low in 16. Against seven measured activation energies of eliminations from silanes, halodisilanes and germanes in the gas, r²SCAN+rVV10 with zero-point terms was off by 0.18 eV on average (8%), and missed our mark on the changes between like reactions (0.28 eV off, or about 100% of their mean size). On those molecules ωB97M-V (7%) and CCSD(T) (5%) met our marks. The highest step of one atom's removal didn't predict the measured activation energies of eight whole etches of Si and SiO₂, and missed our mark. Three of those, all by halogens or their atoms, had a stage for which no path to a stable product was found, and the other five were off by 0.8 eV on average (about 80%). These checks, and any counts of repeated searches, are from calculations in our DFT code, another code. The quickest 26 of 28 steps that were searched afresh in both codes had the same sort of outcome, though in one a search found only a part of the path. Their r²SCAN+rVV10 barriers and other energies differed by a mean 0.018 eV (under 2%), and by at most 0.05 eV but for two reaction energies (0.13 and 0.28 eV), whose searches probably found different products. The other 2 weren't compared. RPBE has no dispersion term, so can put a state that dispersion binds, as it does a large adsorbed molecule, far too high. The methods' agreement is therefore also counted without it."}], "members": [{"member": "to *Ge (a back bond)", "note": "Its own record lists a doubt. Its layer is crowded, and the value includes that strain or its relief.", "r²SCAN+rVV10": -0.38, "HSE06-D3(BJ)": -0.3, "rev-vdW-DF2": -0.18, "RPBE": 0.5, "ωB97M-V on a cluster": -0.41}, {"member": "to *Si (a back bond)", "note": "Its own record lists a doubt. Its layer is crowded, and the value includes that strain or its relief.", "r²SCAN+rVV10": 0.11, "HSE06-D3(BJ)": 0.19, "rev-vdW-DF2": 0.1, "RPBE": 0.86}], "agreement": {"margin": 0.03, "all methods but RPBE and ωB97M-V on a cluster": {"on_each_member's_sign": {"agree": 2, "disagree": 0}, "on_each_pair's_order": {"agree": 1, "disagree": 0}}, "all methods": {"on_each_member's_sign": {"agree": 1, "disagree": 1}, "on_each_pair's_order": {"agree": 1, "disagree": 0}}, "HSE06-D3(BJ) against r²SCAN+rVV10": {"on_each_member's_sign": {"agree": 2, "disagree": 0}, "on_each_pair's_order": {"agree": 1, "disagree": 0}, "mean_difference": 0.08, "mean_absolute_difference_as_percent_of_the_mean_size": 32.7, "mean_absolute_difference_in_changes_between_members_as_percent_of_their_mean_size": 0.0}, "rev-vdW-DF2 against r²SCAN+rVV10": {"on_each_member's_sign": {"agree": 2, "disagree": 0}, "on_each_pair's_order": {"agree": 1, "disagree": 0}, "mean_difference": 0.095, "mean_absolute_difference_as_percent_of_the_mean_size": 42.9, "mean_absolute_difference_in_changes_between_members_as_percent_of_their_mean_size": 42.9}, "RPBE against r²SCAN+rVV10": {"on_each_member's_sign": {"agree": 1, "disagree": 1}, "on_each_pair's_order": {"agree": 1, "disagree": 0}, "mean_difference": 0.815, "mean_absolute_difference_as_percent_of_the_mean_size": 332.7, "mean_absolute_difference_in_changes_between_members_as_percent_of_their_mean_size": 26.5}}}]}